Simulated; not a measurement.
{"formula": "BiFe2OsO8", "space_group": "Cmmm", "property": "Bader charges", "method": {"name": "r²SCAN+U (U = 2.5 eV on Fe), with Bader's analysis of the density", "program": "our DFT code", "known_error": "In our tests on over 100 crystals, our DFT code's and VASP's mean charges of an element differed by 0.01 e in the median, and by about 0.3 e at most, in perchlorates, where our DFT code's match a calculation with all the electrons."}, "notes": ["Sites are numbered by element in the order of the structure's list, and are given only where an element's atoms differ by 0.05 e or more.", "A Bader charge is not an oxidation state: in a salt it's usually smaller, and in an alloy it also counts how the atoms share the space.", "Our own script averages the atoms' charges, and gives any maximum of the density on a bond between two like atoms of a non-metal or metalloid to those atoms.", "Electrons between the atoms, as in an electride, count as an atom's unless the density has a maximum there.", "The values leave out spin–orbit coupling.", "The remaining notes are on the crystal's structure and ground state.", "The magnetic orders were compared without spin–orbit coupling, which is strong on Os, and can change which is lowest.", "r²SCAN+U can choose the wrong magnetic order, or give one to a crystal that really has none."], "caution": "The crystal's structure or ground state is in some doubt; see the notes after the results.", "values": {"mean_charges_e": {"Bi": 2.42, "Fe": 1.95, "Os": 2.49, "O": -1.1}, "charges_of_unlike_sites_e": {"O1": -1.18, "O2": -1.07, "O3": -1.08}, "mean_basin_volumes_Å3": {"Bi": 13.8, "Fe": 7.8, "Os": 10.2, "O": 12.3}}, "structure": {"cell": {"a": 6.545, "b": 6.586, "c": 6.39}, "sites": [["Bi", "2a", 0, 0, 0], ["Fe", "4l", 0, 0.5, 0.2532], ["Os", "2d", 0, 0, 0.5], ["O", "4g", 0.3211, 0, 0], ["O", "4h", 0.2878, 0, 0.5], ["O", "8n", 0, 0.198, 0.2754]], "relaxed_in": "r²SCAN+U (U = 2.5 eV on Fe)", "starting_structure": "a calculated one from the Alexandria database"}, "ground_state": {"method": "r²SCAN+U", "program": "our DFT code", "energy_above_hull_meV_per_atom": 66, "magnetic_order": "antiferromagnetic"}, "notes_on_the_results": {"notes": ["The remaining notes are on the crystal's structure and ground state.", "The crystal comes out as a metal with its U, which suits insulators: a U favours moments, and an order of charges or orbitals that would open a gap can be missed."]}, "run_times": {"this_property": ["Our DFT code, r²SCAN+U single point with Bader charges (24 atoms, 324 k-points, spin-polarised): 65 s on 16 vCPUs (Intel Xeon)."]}}